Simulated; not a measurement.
{"formula": "La2O2(O2)", "space_group": "Amm2", "property": "Raman spectrum", "method": {"name": "harmonic modes at Γ, from force constants, Born charges and Raman tensors by perturbation theory in r²SCAN, with Placzek's formula for a powder's areas at 532 nm and 300 K, off resonance", "program": "The DFT code, with our own scripts for the modes, their symmetries and their areas", "known_error": "In our tests on 40 insulators, half of 110 measured Raman lines were met within 1.4%, and nine in ten within 7%; the line of largest area was the one that is measured strongest in 8 of 10 crystals (whose spectra we took from memory), and no efficiency was set against a measured one."}, "notes": ["Strongest means of largest area. Widths aren't calculated, and a narrow line may stand taller.", "Only a few kinds of bond are examined in naming a mode's motion, so it may also stretch others.", "Polar modes are given at their transverse frequencies, with only the Raman area that is scattered within about 15 cm⁻¹ of those. Their longitudinal and oblique waves scatter at other frequencies, and are left out of the lines, the total and the shares.", "Stability away from Γ wasn't calculated.", "The remaining notes are on the crystal's structure and ground state.", "The gap in r²SCAN is typically 20 to 30% too narrow, by our tests."], "structure": {"cell": {"a": 4.305, "b": 3.748, "c": 11.523}, "sites": [["La", "2a", 0, 0, 0], ["La", "2b", 0.5, 0, 0.2851], ["O", "2a", 0, 0, 0.3729], ["O", "2b", 0.5, 0, 0.9111], ["O", "4c", 0.1735, 0, 0.6491]], "relaxed_in": "r²SCAN", "starting_structure": "a calculated one from the Alexandria database"}, "values": {"lines_allowed_by_symmetry": 15, "strongest_line_cm-1": 312, "strongest_line_percent_of_area": 31, "strongest_line_efficiency_1e-9_per_cm_per_sr": 160, "total_efficiency_1e-9_per_cm_per_sr": 510, "lines": [{"frequency_cm-1": 109, "symmetry": "B2", "area_percent_of_strongest": 5, "kinetic_energy_and_motion": "La 97%"}, {"frequency_cm-1": 138, "symmetry": "B1", "area_percent_of_strongest": 3, "kinetic_energy_and_motion": "La 66%, O 34%"}, {"frequency_cm-1": 144, "symmetry": "B1", "area_percent_of_strongest": 8, "kinetic_energy_and_motion": "O 61%, La 39%"}, {"frequency_cm-1": 194, "symmetry": "B2", "area_percent_of_strongest": 8, "kinetic_energy_and_motion": "O 85%; shifts O₂ groups"}, {"frequency_cm-1": 198, "symmetry": "A1", "area_percent_of_strongest": 25, "kinetic_energy_and_motion": "O 65%, La 35%; shifts O₂ groups"}, {"frequency_cm-1": 224, "symmetry": "A1", "area_percent_of_strongest": 12, "kinetic_energy_and_motion": "La 79%, O 21%"}, {"frequency_cm-1": 261, "symmetry": "A2", "area_percent_of_strongest": 12, "kinetic_energy_and_motion": "O 100%; turns O₂ groups"}, {"frequency_cm-1": 283, "symmetry": "B1", "area_percent_of_strongest": 13, "kinetic_energy_and_motion": "O 96%; turns O₂ groups"}, {"frequency_cm-1": 293, "symmetry": "B2", "area_percent_of_strongest": 6, "kinetic_energy_and_motion": "O 93%"}, {"frequency_cm-1": 312, "symmetry": "A1", "area_percent_of_strongest": 100, "kinetic_energy_and_motion": "O 100%"}, {"frequency_cm-1": 319, "symmetry": "B1", "area_percent_of_strongest": 9, "kinetic_energy_and_motion": "O 91%; stretches La–O"}, {"frequency_cm-1": 406, "symmetry": "B2", "area_percent_of_strongest": 49, "kinetic_energy_and_motion": "O 100%"}, {"frequency_cm-1": 456, "symmetry": "B1", "area_percent_of_strongest": 50, "kinetic_energy_and_motion": "O 100%; stretches La–O"}, {"frequency_cm-1": 467, "symmetry": "A1", "area_percent_of_strongest": 3, "kinetic_energy_and_motion": "O 96%"}, {"frequency_cm-1": 841, "symmetry": "A1", "area_percent_of_strongest": 21, "kinetic_energy_and_motion": "O 100%; stretches O–O"}], "optical_modes_by_where_symmetry_allows_them": {"Raman": "A2", "Raman and infrared": "5A1 + 5B1 + 4B2"}, "mean_electronic_permittivity": 4.09}, "ground_state": {"method": "r²SCAN", "program": "dft", "energy_above_hull_meV_per_atom": 69, "magnetic_order": "none"}, "notes_on_the_results": {"notes": ["In the vibration at 312 cm⁻¹, with the largest move of an atom taken as 0.1 Å, the first-order changes of length include −0.04 to +0.06 Å for La–O (2.37 to 2.82 Å long, and changing most at 2.37).", "For the three strongest lines, the sites with at least 15% of the kinetic energy are: O2 (55%) and O1 (44%) in the A1 line at 312 cm⁻¹; O2 (59%) and O1 (40%) in the B1 line at 456 cm⁻¹; O1 (57%) and O2 (43%) in the B2 line at 406 cm⁻¹. An element's sites are numbered in the structure's order.", "The remaining notes are on the crystal's structure and ground state.", "The crystal lies 69 meV per atom above another structure of this formula, one built by analogy with a form of NdO₂, in space group C2/m."]}, "run_times": {"this_property": ["r²SCAN DFPT Γ-point phonons, permittivity and Born charges with their ground state (6 atoms, 120 k-points, further k-points of its own for the field's response): 12 s on 16 vCPUs (Intel Xeon).", "r²SCAN DFPT Raman tensors and χ⁽²⁾ with their ground state (6 atoms, 36 k-points, 144-point k-mesh for the density and further k-points of its own for the field's response): 81 s on 16 vCPUs (Intel Xeon).", "Together these used 25 vCPU-minutes."]}}